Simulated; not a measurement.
{"formula": "CoSbAsO6", "space_group": "P-31c", "property": "lattice thermal conductivity", "of": {"temperature_K": 600}, "method": {"name": "the phonons' Boltzmann equation with three-phonon, four-phonon and isotope scattering but none by spins, and wave-like tunnelling between branches, on forces from r²SCAN+U", "program": "The DFT code, phono3py 4.13 and FourPhonon 1.3, with our own scripts for the force constants", "known_error": "In our test of r²SCAN near 300 K on 44 crystals that are bonded in three dimensions, it lay typically 13% above single crystals' measured values and 50% above polycrystals', and one in ten was off by a factor of 2. None of those was a metal or a magnet, or held hydrogen."}, "notes": ["Sb and As are ordered here on sites with like surroundings, over which a real sample may mix them at random. The conductivity is the ordered model's. Scattering by disorder is left out, so the disordered alloy's may be several times lower, above all where it mixes unlike masses.", "The conductivity is a mean over directions, for the perfect lattice as it is at 0 K, whether or not that survives to this temperature.", "The force constants were fitted to the forces in 78 randomly displaced supercells, with Born charges found by perturbation theory with PBEsol+U, on the crystal as relaxed in that, with a U of 3.32 eV on Co.", "The forces are those of the antiferromagnetic state that was calculated, at 0 K. Heat that the spins carry is left out, and so is their scattering of phonons. That scattering would lower the lattice's part, above all where the spins are disordered. In our test at 300 K, MnF₂, MnO and MnTe, and NiO and Fe₂O₃ with a U, came out at 0.7 to 1.4 times their measured conductivities, but Cr₂O₃ at 3.4 times.", "The strongest bonds set the cubic forces' share, which says little of a loosely held atom.", "The carriers' medians are weighted by the heat that each mode carries, and that of the free path needn't be the product of the other two. These medians follow whichever modes still carry the heat, so more scattering can raise them.", "Branches are counted from the lowest at each wavevector.", "The phonons' mesh has 405 wavevectors, and a listed mode's share of the heat is that of all its equivalent wavevectors together. The modes nearest Γ also stand for the longer waves that the mesh misses, so their shares, and those of the lowest frequencies, depend on the mesh.", "Tunnelling between branches is in the conductivity, and is left out of the shares of the heat and of the medians.", "The heat capacity and the diffusivity too are the vibrations' alone.", "Wavevectors q are in the reciprocal axes of the conventional cell.", "The values leave out spin–orbit coupling.", "The remaining notes are on the crystal's structure and ground state.", "In our tests on oxides, the gap in r²SCAN with a U missed measured ones by 0.5 eV on average, and was about as often too wide as too narrow.", "r²SCAN+U can choose the wrong magnetic order, or give one to a crystal that really has none."], "structure": {"cell": {"a": 5, "c": 8.946}, "sites": [["Co", "2b", 0, 0, 0], ["Sb", "2c", "1/3", "2/3", 0.25], ["As", "2d", "2/3", "1/3", 0.25], ["O", "12i", 0.0215, 0.3685, 0.6346]], "relaxed_in": "r²SCAN+U (U = 2.3 eV on Co)", "starting_structure": "a calculated one from the Alexandria database"}, "values": {"conductivity_W_per_m_K": 5.5, "conductivity_by_axis_W_per_m_K": {"a": 6.2, "b": 6.2, "c": 4.0}, "isotopically_pure_conductivity_W_per_m_K": 5.5, "conductivity_in_100_nm_grains_W_per_m_K": 4.2, "conductivity_by_axis_within_one_100_nm_grain_W_per_m_K": {"a": 4.8, "b": 4.8, "c": 3.0}, "frequency_below_which_heat_is_carried_in_100_nm_grains_cm-1": {"50%": 99, "90%": 320}, "percent_of_heat_by_the_lowest_three_branches_in_100_nm_grains": 50, "lattice_thermal_diffusivity_mm2_per_s": 1.6, "isochoric_heat_capacity_MJ_per_m3_K": 3.49, "heat_carriers": {"median_free_path_nm": 21, "median_speed_km_per_s": 3.4, "median_lifetime_ps": 5.5, "percent_of_heat_capacity_that_carries_half_the_heat": 0.79}, "frequency_below_which_heat_is_carried_cm-1": {"50%": 83, "90%": 268}, "percent_of_heat_by_frequency_cm-1": {"0 to 50": 18, "50 to 100": 42, "100 to 150": 20, "150 to 200": 4, "200 to 250": 5, "250 to 300": 3, "300 to 350": 2, "350 to 400": 2, "over 400": 5}, "percent_of_heat_by_branch": {"1": 12, "2": 25, "3": 21, "4": 7, "5": 12, "6": 2, "7 to 54": 21}, "modes_that_carry_the_most_heat": [{"branch": 3, "at": "q = (1/9, 0, 0)", "equivalent_wavevectors": 6, "frequency_cm-1": 64, "speed_km_per_s": 7.4, "lifetime_ps": 14, "percent_of_heat": 8.7}, {"branch": 2, "at": "q = (1/9, 0, 1/5)", "equivalent_wavevectors": 12, "frequency_cm-1": 40, "speed_km_per_s": 3.5, "lifetime_ps": 21, "percent_of_heat": 5.2}, {"branch": 3, "at": "q = (1/9, 0, 1/5)", "equivalent_wavevectors": 12, "frequency_cm-1": 72, "speed_km_per_s": 6.6, "lifetime_ps": 6.1, "percent_of_heat": 5.0}, {"branch": 2, "at": "q = (1/9, 0, 0)", "equivalent_wavevectors": 6, "frequency_cm-1": 33, "speed_km_per_s": 3.8, "lifetime_ps": 26, "percent_of_heat": 4.3}, {"branch": 3, "at": "q = (0, 0, 1/5)", "equivalent_wavevectors": 2, "frequency_cm-1": 40, "speed_km_per_s": 5.3, "lifetime_ps": 35, "percent_of_heat": 3.6}, {"branch": 2, "at": "q = (1/9, 0, 2/5)", "equivalent_wavevectors": 12, "frequency_cm-1": 61, "speed_km_per_s": 3.4, "lifetime_ps": 18, "percent_of_heat": 3.0}, {"branch": 1, "at": "q = (1/9, 0, 1/5)", "equivalent_wavevectors": 12, "frequency_cm-1": 40, "speed_km_per_s": 3.6, "lifetime_ps": 9.3, "percent_of_heat": 2.3}, {"branch": 4, "at": "q = (1/9, 1/9, 0)", "equivalent_wavevectors": 6, "frequency_cm-1": 109, "speed_km_per_s": 6.9, "lifetime_ps": 5.5, "percent_of_heat": 2.2}], "heat_capacity_weighted_anharmonic_linewidth_percent_of_frequency": 2.5, "cubic_forces_at_classical_thermal_displacements_percent_of_harmonic": 16, "four_phonon_percent_of_heat_carrying_phonons_scattering": 9, "tunnelling_percent_of_conductivity": 8}, "ground_state": {"method": "r²SCAN+U", "program": "dft", "energy_above_hull_meV_per_atom": 55, "magnetic_order": "antiferromagnetic"}, "notes_on_the_results": {"notes": ["The conductivity would be 10% higher without four-phonon scattering, and 1% higher in the relaxation-time approximation.", "Our own correction for the longest sound waves, which phono3py's mesh samples poorly, gives 13% of the conductivity.", "The grains' walls are taken to scatter every phonon. The conductivity in grains includes 0.44 W/(m K) of tunnelling, which was calculated again with the walls' scattering added to the modes' widths. The values by axis within one grain include tunnelling.", "Tunnelling isn't calculated again for the mean values without four-phonon scattering and with one isotope of each element, but is held at 0.44 W/(m K).", "By the fitted force constants, the lowest optical mode at Γ is 83 cm⁻¹, moving the atoms mostly perpendicular to c, with 45% of its kinetic energy on Sb, 29% on O and 26% on As; and the lowest mode of the waves that double the cell, at A, is 55 cm⁻¹, moving the atoms mostly perpendicular to c, with 38% of its kinetic energy on Sb, 28% on O, 23% on As and 12% on Co. A mode can be low because its atoms are heavy, so these shares needn't show which atom is held most loosely.", "A separate calculation of its harmonic spectrum, by frozen waves, found no imaginary mode at its own wavevectors."]}, "run_times": {"this_property": ["Drawing of randomly displaced supercells: 2 s on 4 vCPUs (AMD EPYC).", "r²SCAN+U single point, 82 runs (spin-polarised): from 13 s (54 atoms, 6 k-points) to 2.6 min (90 atoms, 6 k-points) on 16 vCPUs, summing to 57 min.", "PBEsol+U single point, 4 runs (18 atoms, spin-polarised): from 13 s (48 k-points, light settings) to 32 s (75 k-points) on 4 vCPUs (Intel Xeon), summing to 74 s.", "PBEsol+U single point (18 atoms, 320 k-points, spin-polarised): 10 s on 16 vCPUs (AMD EPYC).", "PBEsol+U search for the lowest filling of the orbitals, 2 runs (18 atoms, 18 k-points, spin-polarised, light settings): 9 to 37 s each on 4 vCPUs (Intel Xeon).", "PBEsol+U relaxation (18 atoms, 75 k-points, spin-polarised, 7 steps): 8 s on 16 vCPUs (AMD EPYC).", "PBEsol+U single point with band energies, 2 runs (18 atoms, 320 k-points, spin-polarised): 20 s (bands at 72 k-points) and 23 s (bands at 14 k-points) on 16 vCPUs (Intel Xeon).", "PBEsol+U DFPT permittivity and Born charges with their ground state (18 atoms, 75 k-points, further k-points of its own for the field's response, spin-polarised): 61 s on 16 vCPUs (Intel Xeon).", "phono3py and FourPhonon, phonon Boltzmann transport with three-phonon scattering and randomly sampled four-phonon processes, after a fit of force constants to given forces (18 atoms, 405 three-phonon q-points): 4.5 min on 16 vCPUs (AMD EPYC).", "Together these used 17 vCPU-hours."]}}